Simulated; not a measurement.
{"formula": "Fr2NpF6", "space_group": "P-3m1", "property": "effective masses", "method": {"name": "r²SCAN without spin–orbit coupling or phonons, as the bare bands' conductivity masses, averaged over each edge's carriers at 300 K", "program": "The DFT code and BoltzTraP2 26.3.1"}, "notes": ["A carrier's mass is the harmonic mean over directions.", "The distance to the next band is the least at one k-point, among the states within 0.1 eV of the edge.", "The masses are averaged over magnetic domains.", "The moments are held in their order, which a real crystal may have lost at 300 K. Another order, even of nearly the same energy, can halve or double a heavy mass.", "Values are capped at 50 mₑ. A heavier mass is only rough, and the interpolation's noise can make it far too light.", "In reality an actinide's 5f bands are much changed by spin–orbit coupling and by correlation, which are left out, so the figures for any edge that is made of them are only a rough guide.", "The remaining notes are on the crystal's structure and ground state.", "Nearly all the compounds of Fr from which the hull is built are copies of like elements' compounds, so a missing competing phase is likelier than usual.", "A partly filled 5f shell has several states in r²SCAN, and a calculation can end in one that is up to 0.1 eV per atom above the lowest, with another gap and another ranking of the magnetic orders.", "The ground state's moments on neptunium are the spins alone, without the orbital moments that spin–orbit coupling brings. The real moments on neptunium, and their order, may be quite different, or they may vanish.", "r²SCAN puts the filled 5f levels of neptunium too high and the empty ones too low, so the real gap may be much wider than r²SCAN's, as it was by 1.5 to 2 eV in our tests of three dioxides. Spin–orbit coupling, which is left out, splits the 5f bands of neptunium, and may change the band gap markedly.", "r²SCAN can choose the wrong magnetic order, or give one to a crystal that really has none."], "caution": "Some of these results are doubtful; see the notes after them.", "values": {"electron_mass_mₑ": "over 50", "electron_masses_by_direction_mₑ": {"in the ab plane": "over 50", "along c": "over 50"}, "electron_density_of_states_mass_mₑ": 23, "effective_density_of_conduction_states_at_300_K_per_cm3": 2.8e+21, "distance_to_the_next_conduction_band_of_its_spin_eV": 0.19, "hole_mass_mₑ": "over 50", "hole_masses_by_direction_mₑ": {"in the ab plane": "over 50", "along c": "over 50"}, "hole_density_of_states_mass_mₑ": 29, "effective_density_of_valence_states_at_300_K_per_cm3": 3.9e+21, "distance_to_the_next_valence_band_of_its_spin_eV": 0.05}, "structure": {"cell": {"a": 6.721, "c": 5.055}, "sites": [["Fr", "2d", "1/3", "2/3", 0.2996], ["Np", "1a", 0, 0, 0], ["F", "6i", 0.1573, 0.8427, 0.7691]], "relaxed_in": "r²SCAN", "starting_structure": "a guess, made by putting other elements into another crystal's structure, with its cell estimated from like compounds, by learned potentials and a fit to DFT's volumes"}, "ground_state": {"method": "r²SCAN", "program": "dft", "energy_above_hull_meV_per_atom": 0, "magnetic_order": "antiferromagnetic", "kind_of_order_is_decided_in_this_method": false}, "notes_on_the_results": {"notes": ["Electrons: 7300 mₑ in the ab plane and 57 along c, with a harmonic mean of 170. Their density-of-states mass, with all bands and valleys, is 23.4 mₑ. At the edge's own wavevector, the next band of its spin lies 0.23 eV higher. Among the states within 0.1 eV of the edge, that vertical distance falls to about 0.19 eV.", "Holes: 2000 mₑ in the ab plane and 230 along c, with a harmonic mean of 560. Their density-of-states mass, with all bands and valleys, is 29.0 mₑ. At the edge's own wavevector, the next band of its spin lies 0.06 eV lower. Among the states within 0.1 eV of the edge, that vertical distance falls to about 0.05 eV.", "The gap of these bands, 1.98 eV, is well under HSE06's, 4.15, so their edges may be other states than the real ones, or have other shapes.", "The magnetic cell is twice as large as the crystal's primitive cell. That folds the bands, so the next band can be the same one, brought from another wavevector.", "The remaining notes are on the crystal's structure and ground state.", "The magnetic order is undecided, since the states that were compared may fill their orbitals differently."], "on_the_method": {"known_error": "We have no test on magnets or on bands as narrow as its electrons' and holes', whose masses depend strongly on the functional, and whose real carriers often hop as small polarons."}}, "run_times": {"this_property": ["r²SCAN single point with band energies, 4 runs (18 atoms, 96 k-points, spin-polarised): from 3.7 min to 5.6 min (both of those: bands at 320 k-points) on 16 vCPUs (Intel Xeon), summing to 17 min.", "BoltzTraP2, band interpolation and Boltzmann transport (18 atoms, 16 bands, 44 irreducible k-points): 6 s on 4 vCPUs (AMD EPYC).", "Together these used 4.5 vCPU-hours."]}}